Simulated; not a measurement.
{"formula": "C6H18I4N2Pb", "space_group": "P2_1/c", "property": "electric field gradients and quadrupole couplings", "method": {"name": "r²SCAN+rVV10", "program": "dft", "known_error": "In our tests on 74 crystals, 83 quadrupole couplings of various elements lay typically 10% from the measured ones, and within 25% four times in five, though small ones can be far off."}, "notes": ["The gradients are for atoms at rest. Vzz is the tensor's principal value of largest size. A coupling is the size of eQVzz/h, for the isotope's tabulated quadrupole moment Q (Stone, IAEA, INDC(NDS)-0833, 2021). A site's number counts its element's sites in the structure's order.", "Spin–orbit coupling is left out, which can move the gradients at and beside Pb and I. In our tests it moved some heavy elements' by next to nothing, and Bi's in Bi₂Se₃ by over half.", "We haven't compared a gradient at Pb with measurement, so the known error doesn't cover it.", "Our tests had no ²H, and no ¹⁴N in a molecule. Where water or a CH₃, NH₃ or NH₄ group turns, a measured coupling is an average, and can be far smaller.", "The remaining notes are on the crystal's structure and ground state.", "Without spin–orbit coupling, the gap in r²SCAN+rVV10 of a halide of Tl or Pb is typically about 10% too narrow.", "With spin–orbit coupling a gap in r²SCAN+rVV10 is usually too narrow, so it needn't be nearer the real one than the gap without."], "caution": "The crystal's structure or ground state is in some doubt; see the notes after the results.", "structure": {"cell": {"a": 11.605, "b": 8.349, "c": 9.054, "beta": 107.35}, "sites": [["N", "4e", 0.2447, 0.0051, 0.6767], ["H", "4e", 0.1764, 0.538, 0.0843], ["H", "4e", 0.211, 0.0245, 0.7683], ["H", "4e", 0.2693, 0.1164, 0.6457], ["H", "4e", 0.3105, 0.7223, 0.251], ["H", "4e", 0.3426, 0.6909, 0.9965], ["H", "4e", 0.4115, 0.5625, 0.3281], ["H", "4e", 0.3853, 0.0959, 0.4821], ["H", "4e", 0.4798, 0.7214, 0.1413], ["H", "4e", 0.4918, 0.5846, 0.8478], ["Pb", "2a", 0, 0, 0], ["C", "4e", 0.3479, 0.6105, 0.223], ["C", "4e", 0.4069, 0.6346, 0.0966], ["C", "4e", 0.4582, 0.0178, 0.5486], ["I", "4e", 0.0529, 0.6836, 0.8276], ["I", "4e", 0.2805, 0.0825, 0.0798]], "relaxed_in": "r²SCAN+rVV10", "starting_structure": "a measured one from the Crystallography Open Database"}, "values": {"sites": {"N": {"Vzz_1e21_V_per_m2": 1.2, "asymmetry": 0.23, "isotope": "14N", "quadrupole_coupling_size_MHz": 0.595, "highest_NQR_line_MHz": 0.481}, "H1": {"Vzz_1e21_V_per_m2": 2.92, "asymmetry": 0.02, "isotope": "2H", "quadrupole_coupling_size_MHz": 0.202, "highest_NQR_line_MHz": 0.152}, "H2": {"Vzz_1e21_V_per_m2": 2.98, "asymmetry": 0.02, "isotope": "2H", "quadrupole_coupling_size_MHz": 0.206, "highest_NQR_line_MHz": 0.155}, "H3": {"Vzz_1e21_V_per_m2": 2.79, "asymmetry": 0.02, "isotope": "2H", "quadrupole_coupling_size_MHz": 0.193, "highest_NQR_line_MHz": 0.145}, "H4": {"Vzz_1e21_V_per_m2": 2.65, "asymmetry": 0.08, "isotope": "2H", "quadrupole_coupling_size_MHz": 0.183, "highest_NQR_line_MHz": 0.141}, "H5": {"Vzz_1e21_V_per_m2": 2.72, "asymmetry": 0.04, "isotope": "2H", "quadrupole_coupling_size_MHz": 0.188, "highest_NQR_line_MHz": 0.143}, "H6": {"Vzz_1e21_V_per_m2": 2.66, "asymmetry": 0.07, "isotope": "2H", "quadrupole_coupling_size_MHz": 0.184, "highest_NQR_line_MHz": 0.141}, "H7": {"Vzz_1e21_V_per_m2": 2.66, "asymmetry": 0.05, "isotope": "2H", "quadrupole_coupling_size_MHz": 0.184, "highest_NQR_line_MHz": 0.14}, "H8": {"Vzz_1e21_V_per_m2": 2.72, "asymmetry": 0.04, "isotope": "2H", "quadrupole_coupling_size_MHz": 0.188, "highest_NQR_line_MHz": 0.143}, "H9": {"Vzz_1e21_V_per_m2": 2.7, "asymmetry": 0.05, "isotope": "2H", "quadrupole_coupling_size_MHz": 0.187, "highest_NQR_line_MHz": 0.142}, "Pb": {"Vzz_1e21_V_per_m2": -12.5, "asymmetry": 0.36}, "C1": {"Vzz_1e21_V_per_m2": 4.27, "asymmetry": 0.11}, "C2": {"Vzz_1e21_V_per_m2": 0.81, "asymmetry": 0.68}, "C3": {"Vzz_1e21_V_per_m2": -0.55, "asymmetry": 0.67}, "I1": {"Vzz_1e21_V_per_m2": 27.0, "asymmetry": 0.36, "Vzz_axis": "at 74° to the line to its nearest atom, an H", "isotope": "127I", "quadrupole_coupling_size_MHz": 450, "highest_NQR_line_MHz": 132}, "I2": {"Vzz_1e21_V_per_m2": 15.7, "asymmetry": 0.35, "Vzz_axis": "at 77° to the line to its nearest atom, an H", "isotope": "127I", "quadrupole_coupling_size_MHz": 262, "highest_NQR_line_MHz": 76.8}}}, "ground_state": {"method": "r²SCAN+rVV10", "program": "dft", "energy_above_hull_meV_per_atom": 42, "magnetic_order": "none"}, "notes_on_the_results": {"notes": ["By Löwdin's projections, I1's p orbital along the axis of Vzz holds 1.65 electrons, and the two across it 1.90 each on average; I2's p orbital along the axis of Vzz holds 1.75 electrons, and the two across it 1.90 each on average. These counts move charge from anions to cations, so they compare only between sites with like neighbours, and to about 0.03 electron. In our tests such counts followed large changes of a gradient, but not always those of about 10%.", "The remaining notes are on the crystal's structure and ground state.", "The ground state's band edges weren't searched for again with spin–orbit coupling, so its gap with that may be too wide."]}, "run_times": {"this_property": ["r²SCAN+rVV10 single point with electric field gradients (62 atoms, 48 k-points): 26 s on 16 vCPUs (AMD EPYC).", "r²SCAN+rVV10 single point (62 atoms, 48 k-points): 40 s on 16 vCPUs (AMD EPYC).", "Together these used 18 vCPU-minutes."]}}